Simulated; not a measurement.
{"fragment": "SiH2I2", "formula": "SiH2I2", "covered_by": "CH*, 8 in the cell, or 6.4 a nm²", "face": "tetragonal WSi₂(112)", "about": "Part of a network of reactions for the thermal atomic layer deposition of WSi2 on itself. The slab was cut from the crystal at rev-vdW-DF2's lattice (a = 3.226, c = 7.858 Å), and is 8.4 Å thick, with its lowest 57% of atoms held and Si outermost. In rev-vdW-DF2 it had the lowest surface energy of 19 endings of 9 low-index faces that aren't polar, each in its smallest cell, at chemical potentials midway between those of the film's equilibria with its two neighbouring solids. In rev-vdW-DF2's tests of this slab with Cl, CO and an adatom, a finer k-mesh than the energies' moved an energy of adsorption by up to 0.005 eV (0.3%), a wider cell (where the site was the same) by 0.04 eV (2.4%), and more held layers by 0.09 eV (5.5%), where the percentages are of those energies' mean size. Its outer atoms shift off their symmetric places, in patterns that lie within 0.02 eV a cell of one another. The film is taken to be this form of the crystal, though it may grow in another, or be amorphous.", "method": "Plane-wave PAW DFT in our DFT code. rev-vdW-DF2 made the structures and vibrations, from starts that learned potentials proposed, and r²SCAN+rVV10, optB88-vdW and RPBE are single points on those structures. optB88-vdW is close kin to rev-vdW-DF2, so their agreement shows little. RPBE has no dispersion, so it binds large fragments too weakly, to the slab and to each other. A star marks what is adsorbed. Energies are electronic, with no zero-point energy unless they say so. PET-MAD ran with D3 dispersion. The slab is W24Si60, with its lowest 48 atoms held, in a cell of 1.24 nm² by 27.5 Å, with a dipole correction. Its k-mesh is 2×2 shifted for structures and 3×3 for energies, which are extrapolated from a Gaussian smearing of 0.2 eV. Each energy had a search for lower electronic states. rev-vdW-DF2's also tested for a magnet, and the other methods have spin only where it found one. In a bond or a structure the slab's atoms are marked (s) and the layer's (l), and z is from the slab's highest atom under the layer alone. Atoms count as bonded within 1.22 times the sum of their covalent radii plus 0.1 Å, and hollows of different stacking aren't told apart. Wavenumbers are with the slab held still, so by the reduced mass the stretch of a bond to one of its atoms is too low, by up to about half where that atom is much the lighter. The layer is held still too, so the stretch of a heavy atom's bond to one of its light atoms can be several times too low. The layer's copies are spectators, and whatever the equation names is added to them. Every structure has that same count, which stay whole on the slab but are arranged anew, and its energy is taken against the layer alone, as its own search arranged it, which needn't be the lowest way. What is added can squeeze the spectators into the rest of a small cell, which can cost more than on a wide face at this coverage. Only a metal atom that is added, bare or in a complex, may bond to spectators, and not if one of its ligands is their like. Any other bond to one counts as another species, and so as another step. Whether such a layer would form, or last at a process's temperature, isn't tested here.", "the_layer_alone_in_rev-vdW-DF2": {"copies_by_their_bonds": {"C to 2 Si and 1 W": 6, "C to 3 Si": 2}, "it_rebuilds_the_face": "It moves atoms of the slab by up to about 0.9 Å."}, "known_errors": ["Against 9 binding energies of H, O and small molecules on Ru, Rh and Ir, derived from measurements, the mean absolute error was 0.33 eV (29% of the mean size) in rev-vdW-DF2, 0.49 (43%) in r²SCAN+rVV10, 0.33 (29%) in optB88-vdW and 0.29 (25%) in RPBE. In rev-vdW-DF2, all of them were too strong. RPBE's error is mostly that of NH₃ and two alkanes, which it binds too weakly or not at all. In rev-vdW-DF2, 7 differences between them of over 0.2 eV (0.61 on average) were 25% off, and 100% had the right sign. So rev-vdW-DF2 missed our pass mark (0.2 eV and 25%, with differences under 50% off and 85% right in sign). Trends between faces are barely tested. No measured case had a halogen, a precursor or a large ligand, or was on Mo or a compound.", "That check is of clean faces. Among spectators only two values were checked, water's binding among O on Ru and CO's barrier to burning among O on Rh (with 0.44 of a layer, against the measured 0.5), and the mean absolute error was 0.18 eV (20% of the mean size) in rev-vdW-DF2, 0.33 (37%) in r²SCAN+rVV10, 0.18 (21%) in optB88-vdW and 0.27 (30%) in RPBE. These are too few for a pass.", "A lower arrangement may exist. A fragment that is no step's reactant has seldom had such a start.", "Of 161 random states and tops on covered faces, a search twice as long from another seed found one lower by over 0.1 eV for 29 (18%), by 1.12 eV at most, and only a higher one for 25. It found one for 1 of the 2 that had none.", "In 14 random cases with no spin in the narrower cells, VASP's r²SCAN+rVV10 gave the saddles' heights over their two ends within 0.008 eV of this program's on average (1.0% of their mean size), and 0.04 eV at worst."], "search": "The learned potential PET-MAD relaxed 112 starts, and then 64 changes to the lowest. The starts brought the free molecule down onto the layer or into a hole in it, or took its poses from the clean face, so a lower form may lie behind a barrier. Some were set aside, as two spectators came within bonding distance (3 starts); it bonded to a spectator (1 start). Another learned potential relaxed the lowest again. DFT relaxed 5 of the proposed structures.", "reaction": "SiH2I2(g) → SiH2I2*", "its_energy_eV": {"covered": {"rev-vdW-DF2": -0.61, "r²SCAN+rVV10": -0.62, "optB88-vdW": -0.73, "RPBE": 0.33, "range": "1.06 eV, 185% of their mean size (0.12 eV without RPBE)", "signs": "differ, but only by RPBE's"}, "clean": {"rev-vdW-DF2": -0.63, "r²SCAN+rVV10": -0.66, "optB88-vdW": -0.7, "RPBE": 0.18}}, "rise_from_the_clean_face_eV": {"rev-vdW-DF2": 0.02, "r²SCAN+rVV10": 0.04, "optB88-vdW": -0.03, "RPBE": 0.15, "range": "0.18 eV, of values near zero (0.07 eV without RPBE)", "signs": "too near zero to tell"}, "in_rev-vdW-DF2": {"bonded": "no bond to the slab", "bonded_on_the_clean_face": "no bond to the slab", "bonds_to_the_slab_Å": "none, and the nearest contact is 3.38 Å", "own_bonds_Å": {"I1–Si2": 2.47, "Si2–H3": 1.49, "Si2–H4": 1.49, "Si2–I5": 2.46}, "bader_charge_e": 0.05, "bader_charges_e": {"I1": -0.46, "Si2": 2.24, "H3": -0.62, "H4": -0.62, "I5": -0.49}, "work_function_eV": {"the_layer_alone": 3.92, "with_it": 3.71}, "wavenumbers_cm-1": "17 25 27 31 37 52 84 301 364 471 634 741 895 2166 2191", "to_the_nearest_spectators_Å": ["I5–H(l) 3.10", "I1–H(l) 3.10", "I1–H(l) 3.71"], "structure_Å": "I1 0.00 0.00 2.78; Si2 -0.50 2.18 3.83; H3 0.67 3.07 3.60; H4 -0.74 1.93 5.28; I5 -2.49 3.26 2.87; H(l) -0.37 5.04 1.46; H(l) 1.24 2.36 1.20; H(l) 3.37 0.21 1.25"}, "notes_on_the_results": {"doubts": ["SiH2I2*, with the layer, moves an atom of the slab by about 0.95 Å, so it doesn't simply lie on the face as that was cut."]}, "run_times": ["a search for a fragment's layers with the learned potential PET-MAD (120 atoms): 2,412 s on 16 vCPUs (AMD EPYC).", "anneals by molecular dynamics, and relaxations with a learned potential, and not DFT (100 atoms): 102 s on one shared H100.", "relaxations with a learned potential, and not DFT, 2 runs (100 to 105 atoms): 1 s each on one shared H100.", "rev-vdW-DF2 relaxation of a slab in our DFT code, 10 runs (100 to 105 atoms): 93 to 452 s each on 16 vCPUs (AMD EPYC, Intel Xeon).", "rev-vdW-DF2 single point on a slab in our DFT code, with a search for lower electronic states, 4 runs (100 to 105 atoms): 33 to 340 s each on 16 vCPUs (AMD EPYC, Intel Xeon).", "a search for a fragment's poses with the learned potential PET-MAD (89 atoms): 413 s on 16 vCPUs (AMD EPYC).", "a search for a fragment's poses among spectators with the learned potential PET-MAD (105 atoms): 695 s on 16 vCPUs (Intel Xeon).", "r²SCAN+rVV10 single point on a slab in our DFT code, with a search for lower electronic states, 2 runs (100 to 105 atoms): 112 to 167 s each on 16 vCPUs (AMD EPYC, Intel Xeon).", "optB88-vdW single point on a slab in our DFT code, with a search for lower electronic states, 2 runs (100 to 105 atoms): 96 to 148 s each on 16 vCPUs (Intel Xeon).", "RPBE single point on a slab in our DFT code, with a search for lower electronic states, 2 runs (100 to 105 atoms): 37 to 61 s each on 16 vCPUs (AMD EPYC).", "rev-vdW-DF2 force constants of an adsorbate by finite differences in our DFT code (105 atoms): 843 s on 16 vCPUs (Intel Xeon)."]}